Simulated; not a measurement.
{"formula": "MnTa6C3S6", "space_group": "C2/m", "property": "orbital make-up of the electronic states", "method": {"name": "r²SCAN, with Löwdin's projections of the states", "program": "our DFT code", "known_error": "In our tests on 61 crystals, our DFT code and VASP agreed within 0.05 eV on a centre and 1 point on a share nine times in ten, but another choice of orbitals often changes a share by 10 to 60% of itself, and typically moves a centre by 0.1 eV, or by 0.3 for an early metal's d and 0.7 for a metal's p."}, "notes": ["Our DFT code projects the states on free atoms' orbitals, made orthogonal by Löwdin's method, and our own script averages over energy, so counts and shares are approximate.", "A shell's centre is the mean energy of the middle 80% of its filled states, over all its element's atoms, and its marks are the means around their 10% and 90% points. Its count includes its share of the bonds, so a formally empty shell has one too.", "Energies are from the Fermi level, and states are counted down to −12 eV, or −17 for Ta 5d, C 2p and S 3p. A shell may have gaps between its marks, so its centre is a mean and needn't be a level. Weight in a distant band can pull a mark far out, and the centre too.", "Densities of states are of both spins, and are converged to about 5%, except beside narrow peaks and in dips. Those at the Fermi level are averaged over about 0.1 eV, so beside a steep edge they take in its tail.", "The rest of the states lies in shells that aren't named, such as most elements' outer s, or in no orbital, as between the atoms. Most metals' empty p shells aren't projected on, so their neighbours' counts and shares take in part of that weight.", "These states are calculated without spin–orbit coupling, which would split Ta 5d.", "The remaining notes are on the crystal's structure and ground state.", "r²SCAN can give a metal moments that are too large, or that the real one lacks, and can choose the wrong order."], "structure": {"cell": {"a": 5.746, "b": 9.956, "c": 9.005, "beta": 102.25}, "sites": [["Mn", "2a", 0, 0, 0], ["Ta", "4i", 0.1241, 0, 0.373], ["Ta", "8j", 0.1237, 0.3334, 0.3705], ["C", "2d", 0, 0.5, 0.5], ["C", "4h", 0, 0.1679, 0.5], ["S", "4i", 0.2738, 0, 0.8152], ["S", "8j", 0.2296, 0.1677, 0.1854]], "relaxed_in": "r²SCAN", "starting_structure": "a calculated one from the Materials Project"}, "values": {"filled_shells": {"Mn 3d": {"electrons_per_atom": 5.3, "centre_eV": -3.79, "lower_mark_eV": -5.6, "upper_mark_eV": -1.8}, "Ta 5d": {"electrons_per_atom": 3.8, "centre_eV": null, "lower_mark_eV": null, "upper_mark_eV": -1.0}, "C 2p": {"electrons_per_atom": 3.4, "centre_eV": -5.2, "lower_mark_eV": -7.2, "upper_mark_eV": -2.8}, "S 3p": {"electrons_per_atom": 4.6, "centre_eV": -4.34, "lower_mark_eV": -6.6, "upper_mark_eV": -2.0}}, "states_at_the_fermi_level_per_eV_per_atom": 0.24, "mean_states_per_eV_per_atom_in_ranges_from_the_fermi_level": {"−1.5 to 0 eV": 0.24, "−0.3 to 0 eV": 0.23, "0 to 0.3 eV": 0.24, "0 to 1.5 eV": 0.31}, "shares_at_the_fermi_level_percent": {"Ta 5d": 68, "S 3p": 19, "C 2p": 5, "Mn 3d": 4, "the rest": 4}, "states_at_the_fermi_level_per_eV_per_atom_of_its_element": {"Mn 3d": 0.14, "Ta 5d": 0.44, "C 2p": 0.06, "S 3p": 0.13}}, "ground_state": {"method": "r²SCAN", "program": "our DFT code", "energy_above_hull_meV_per_atom": 0, "magnetic_order": "antiferromagnetic"}, "notes_on_the_results": {"notes": ["Part of Ta 5d lies far down, among the s bands, which pull its lower mark down to −10.7 eV, and can pull its centre too, which comes out at −4.56 eV, so neither is given as a value.", "Within 1.5 eV of the Fermi level the density of states, per eV and atom and averaged over about 0.1 eV, is highest (0.55) at +1.45 eV. Within 1.5 eV of the Fermi level it is lowest (0.18) at −0.65 eV."]}, "run_times": {"this_property": ["Our DFT code, r²SCAN single point with density of states (32 atoms, 96 k-points, 768-point k-mesh for the density of states, spin-polarised): 5.7 min on 16 vCPUs (AMD EPYC)."]}}